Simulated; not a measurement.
{"formula": "C21H12", "space_group": "R3c", "property": "band gap under pressure", "method": {"name": "r²SCAN+rVV10, from cells of slightly less and more volume with the shape and atoms relaxed, at 0 K", "program": "dft", "known_error": "In our tests of r²SCAN on nine mostly stiff crystals without moments, the gap's dE/d ln V was on average 1.0 eV from the measured one and its dE/dP 7 meV per GPa, though a soft crystal's error per GPa can be many times that."}, "notes": ["Its molecules, chains or layers are only weakly bound to one another, so the modulus, and any slope per GPa, is rough.", "The remaining notes are on the crystal's structure and ground state.", "In a crystal of molecules, the gap in r²SCAN+rVV10 was typically 35 to 45% narrower than by G₀W₀ in our tests."], "values": {"gap_slope_with_pressure_meV_per_GPa": -91.7, "gap_slope_with_log_volume_eV": 1.17, "least_direct_gap_slope_with_log_volume_eV": 1.15, "hydrostatic_bulk_modulus_GPa": 12.7}, "structure": {"cell": {"a": 16.435, "c": 7.479}, "sites": [["C", "18b", 0.0098, 0.2037, 0], ["C", "18b", 0.0401, 0.223, 0.5275], ["C", "18b", 0.0449, 0.0984, 0.3787], ["C", "18b", 0.0916, 0.1857, 0.9619], ["C", "18b", 0.0985, 0.0464, 0.8787], ["C", "18b", 0.1638, 0.4371, 0.1937], ["C", "18b", 0.1853, 0.0778, 0.9609], ["H", "18b", 0.0102, 0.2243, 0.1393], ["H", "18b", 0.0137, 0.2605, 0.9165], ["H", "18b", 0.0442, 0.4506, 0.266], ["H", "18b", 0.1351, 0.371, 0.2658]], "relaxed_in": "r²SCAN+rVV10", "starting_structure": "a measured one from the Crystallography Open Database"}, "ground_state": {"method": "r²SCAN+rVV10", "program": "dft", "energy_above_hull_meV_per_atom": 208, "band_gap_eV": 2.99, "magnetic_order": "none"}, "notes_on_the_results": {"notes": ["With 2% less and more volume (steps of 0.02 in ln V), and the shape and atoms relaxed, the pressure changes by +0.28 and −0.23 GPa, which is a bulk modulus of 12.7 GPa. Each 1% of volume changes a by 0.27% and c by 0.47%.", "The r²SCAN+rVV10 gap changes by −24 meV when squeezed and by +22 meV when stretched, so dE/d ln V is 1.17 eV and dE/dP is −91.7 meV per GPa.", "The least direct gap changes by −24 meV when squeezed and by +22 meV when stretched, so its dE/d ln V is 1.15 eV and its dE/dP is −90.0 meV per GPa."]}, "run_times": {"this_property": ["r²SCAN+rVV10 relaxation in a fixed cell, 5 runs (66 atoms, 80 k-points): from 16 s (2 steps) to 36 s (1 step) on 16 vCPUs, summing to 2.4 min.", "r²SCAN+rVV10 single point with band energies, 3 runs (66 atoms, 3×3×3 k-mesh, bands at 22 k-points): 11 s each on 16 vCPUs (AMD EPYC), summing to 33 s.", "Together these used 47 vCPU-minutes."]}}